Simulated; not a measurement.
{"formula": "C18H16", "space_group": "P2_1/c", "property": "band gap", "method": {"name": "HSE06, without phonons or spin–orbit coupling, but for the values that name the coupling", "program": "dft", "known_error": ""}, "notes": ["HSE06's band edges were sought on its k-mesh, at points where the ground state's bands lie at or near their edges, and where its own levels pointed to a narrower gap. So a place that symmetry doesn't fix is usually taken from those bands, and is only rough.", "Coordinates of k are in the reciprocal axes of the conventional cell."], "values": {"band_gap_eV": 2.32, "gap_type": "indirect, but nearly direct", "valence_top_at": "zone-boundary point k = (0.5, 0, 0)", "conduction_bottom_at": "near k = (0.4, 0, −0.3)", "least_direct_gap_eV": 2.34, "least_direct_gap_at": "near k = (0.1, 0, 0.24)", "band_gap_with_spin_orbit_eV": 2.32}, "structure": {"cell": {"a": 14.135, "b": 7.121, "c": 6.183, "beta": 95.5}, "sites": [["C", "4e", 0.0138, 0.0214, 0.1056], ["C", "4e", 0.104, 0.5276, 0.7138], ["C", "4e", 0.132, 0.0231, 0.4216], ["C", "4e", 0.2258, -0.0003, 0.5347], ["C", "4e", 0.2451, 0.0794, 0.7423], ["C", "4e", 0.3009, 0.5892, 0.9411], ["C", "4e", 0.3362, 0.0791, 0.8485], ["C", "4e", 0.3915, 0.5908, 0.0482], ["C", "4e", 0.4101, 0.504, 0.2499], ["H", "4e", 0.0345, 0.6018, 0.3029], ["H", "4e", 0.0815, 0.1008, 0.5097], ["H", "4e", 0.1523, 0.604, 0.6187], ["H", "4e", 0.1876, 0.1469, 0.817], ["H", "4e", 0.2888, 0.6554, 0.783], ["H", "4e", 0.3491, 0.1451, 1.0068], ["H", "4e", 0.4486, 0.6589, 0.9733], ["H", "4e", 0.4821, 0.5027, 0.3283]], "relaxed_in": "r²SCAN+rVV10", "starting_structure": "a measured one from the Crystallography Open Database"}, "ground_state": {"method": "r²SCAN+rVV10", "program": "dft", "energy_above_hull_meV_per_atom": 165, "band_gap_eV": 1.79, "magnetic_order": "none"}, "notes_on_the_results": {"notes": ["Spin–orbit coupling doesn't change the gap in r²SCAN on this structure, and so is taken not to change HSE06's."]}, "run_times": {"this_property": ["HSE06 single point with band energies (68 atoms, 18 k-points, bands at 8 k-points): 40 s on 32 vCPUs (Intel Xeon).", "r²SCAN single point, 2 runs (68 atoms): 11 s (18 k-points) and 23 s (72 k-points) on 16 vCPUs (Intel Xeon).", "r²SCAN single point with band energies, 3 runs (68 atoms, 18 k-points): from 9 s (bands at 20 k-points) to 26 s (bands at 56 k-points) on 16 vCPUs (Intel Xeon), summing to 45 s.", "r²SCAN+SOC single point with band energies (68 atoms, 18 k-points, with a search for the band edges over many further k-points): 43 s on 16 vCPUs (Intel Xeon).", "Together these used 54 vCPU-minutes.", "Of these, the runs added for a study of the band edges with spin–orbit coupling (methods run: r²SCAN, r²SCAN+SOC) used 33 vCPU-minutes.", "A calculation may also rest on runs that weren't added for it."]}}